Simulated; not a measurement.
{"formula": "CaZn2P2", "space_group": "P-3m1", "property": "an insulator's quasiparticle gap, as photoemission measures it", "method": {"name": "a repeat of G₀W₀, starting from the crystal as relaxed in r²SCAN", "program": "VASP 6.6.1", "settings": {"start": "r²SCAN"}, "as_run": ["G₀W₀ was repeated only on a coarser k-mesh and with the smaller bases, with no estimate of the repeat's own error. The corrections for finer meshes and for the largest basis are our DFT code's in both results, and are unchecked."], "by_quantity": ["band gap, least direct gap: G₀W₀ from r²SCAN"], "the_first_calculation_in_general": "One step of many-body perturbation theory corrects a starting functional's band edges for screened exchange and correlation. Excitons, phonons and spin–orbit coupling, which usually lower absorption edges, are left out. Started from r²SCAN it averaged 0.1 eV above 24 simple solids' measured gaps, and started from HSE06 0.3, scattering by 0.2. From r²SCAN, shallow filled d levels left gaps too narrow, by 1.4 eV in CuCl and 0.5 in ZnO, probably partly because our basis is incomplete. Our DFT code calculates the quasiparticle levels. Our own scripts extrapolate them in plane waves and k-points, interpolate the corrections onto the crystal's denser bands, and for heavy atoms may estimate spin–orbit coupling from its effect in r²SCAN."}, "notes": ["VASP repeated G₀W₀ from r²SCAN on the ground state's structure, with its own PAW files, on 72 k-points. VASP also repeated the runs that extrapolate the basis, up to a cutoff of 260 eV in the screening, on a coarse mesh. The corrections for finer meshes and higher cutoffs are our DFT code's."], "caution": "Some of these results are doubtful; see the notes after them.", "structure": {"cell": {"a": 4.013, "c": 6.812}, "sites": [["Ca", "1a", 0, 0, 0], ["Zn", "2d", "1/3", "2/3", 0.3668], ["P", "2d", "1/3", "2/3", 0.7367]], "relaxed_in": "r²SCAN", "starting_structure": "a measured one from the Crystallography Open Database"}, "values": {"band_gap_by_G₀W₀_from_r²SCAN_in_eV": 1.88, "least_direct_gap_by_G₀W₀_from_r²SCAN_in_eV": 2.08, "excess_of_the_least_direct_gap_over_the_band_gap_by_G₀W₀_from_r²SCAN_in_eV": 0.2}, "notes_on_the_results": {"notes": ["Band gap by G₀W₀: 1.88 eV with VASP's runs in place of those of our DFT code, against 1.77 from our DFT code alone. The least direct gap is 2.08 eV, against 2.04.", "G₀W₀ was repeated only on a coarser k-mesh and with the smaller bases, with no estimate of the repeat's own error. The corrections for finer meshes and for the largest basis are our DFT code's in both results, and are unchecked."]}, "run_times": {"this_calculation": ["VASP, G₀W₀@r²SCAN quasiparticle energies with their ground state, 4 runs (5 atoms): from 99 s (2×2×2 k-mesh, 240 bands, 100 eV screening cutoff) to 8.5 min (72 k-points, 240 bands, 100 eV screening cutoff) on 16 vCPUs, summing to 15 min."]}}